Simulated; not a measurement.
{"formula": "Ba5PuN4F2", "space_group": "Amm2", "property": "magnetic ground state among collinear orders", "method": {"name": "r²SCAN", "program": "dft", "known_error": "On compounds of Ce, Yb and the actinides in our tests, it told rightly whether a magnet has a net moment or is an antiferromagnet in 29 of 41, and gave moments to 30 of 43 that have no magnetic order."}, "notes": ["The moments are spins alone, and a site's is that within a sphere whose radius is about 0.4 of its atom's shortest bond.", "A label such as N1 counts that element's sites, in the structure's order.", "The values with spin–orbit coupling rest on a further run, with no atom moved and the spins started along c. All the others leave it out. A small change in an actinide's spin doesn't show that the coupling matters little.", "A partly filled 5f shell has several states in r²SCAN, and a calculation can end in one that is up to 0.1 eV per atom above the lowest, with another gap and another ranking of the magnetic orders.", "The moments on plutonium are the spins alone, without the orbital moment, which opposes the spin and is usually as large or larger. The real moments on plutonium, and their order, may be quite different, or they may vanish.", "r²SCAN puts the filled 5f levels of plutonium too high and the empty ones too low, so the real gap may be much wider than r²SCAN's, as it was by 1.5 to 2 eV in our tests of three dioxides.", "With spin–orbit coupling a gap in r²SCAN is usually too narrow, so it needn't be nearer the real one than the gap without."], "caution": "Some of these results are doubtful; see the notes after them.", "values": {"magnetic_order": "ferromagnetic", "kind_of_order_is_decided_in_this_method": false, "net_moment_μB_per_formula_unit": 4.0, "magnetisation_T": 0.17, "site_moments_μB": {"Pu": 3.44, "N1": -0.1, "N2": -0.1}, "with_spin_orbit": {"sizes_of_spin_moments_μB": {"Pu": 3.26}, "net_spin_moment_μB_per_formula_unit": 3.86}, "without_it_on_the_same_k_points": {"sizes_of_spin_moments_μB": {"Pu": 3.44}, "net_spin_moment_μB_per_formula_unit": 4.0}, "list_of_orders": [{"order": "parallel spins", "energy_meV_per_magnetic_atom": 0}, {"order": "spins opposed in none of the Pu–Pu pairs at 6.34 Å and all at 7.81 Å", "energy_meV_per_magnetic_atom": 0.3}, {"order": "spins opposed in half of the Pu–Pu pairs at 6.34 Å and none at 7.81 Å", "energy_meV_per_magnetic_atom": 0.5}, {"order": "spins opposed in half of the Pu–Pu pairs at 6.34 Å and all at 7.81 Å", "energy_meV_per_magnetic_atom": 0.9}, {"order": "spins opposed in all of the Pu–Pu pairs at 6.34 Å and none at 7.81 Å", "energy_meV_per_magnetic_atom": 2.5}]}, "structure": {"cell": {"a": 7.811, "b": 10.921, "c": 6.46}, "sites": [["Ba", "2a", 0, 0, 0], ["Ba", "8f", 0.2762, 0.1794, 0.489], ["Pu", "2b", 0.5, 0, 0.0099], ["N", "4c", 0.2737, 0, 0.2137], ["N", "4e", 0.5, 0.1641, 0.8117], ["F", "4d", 0, 0.2071, 0.7668]], "relaxed_in": "r²SCAN", "starting_structure": "a calculated one from the Alexandria database"}, "ground_state": {"method": "r²SCAN", "program": "dft", "energy_above_hull_meV_per_atom": 17}, "notes_on_the_results": {"notes": ["By their coarse meshes of k-points, the list's energies can be several meV off.", "The magnetic order is undecided, since the lowest states are too close to rank with confidence. One of them has opposed spins and no net moment, and the values are for another.", "This is the lowest state found from six collinear starts. The list's distances and energies, per Pu, are from rougher runs with fewer k-points, on the structure relaxed from parallel spins. With the full k-points, and relaxed only where that promised a gain, the best other state lies 0.4 meV per Pu higher. The gap depends on the order: in r²SCAN and on the same k-points, another state, with opposed spins and no net moment, has a gap that is 0.08 eV wider. In the rougher runs, an opposed order at +2.8 meV per Pu has a gap in r²SCAN that is 0.19 eV wider than parallel spins'. The list leaves out further states, from +2.8 up.", "A run with spin–orbit coupling can settle in several states, so it was started both afresh and from the saved density of a run without the coupling. The start from the density gives the values with the coupling, since it ended 437 meV per Pu atom below the fresh start, which had a gap of 0.22 eV. These starts can't rule out a still lower state. Each run that read the density was on the DFT code, and its time includes a repeat of the run that saved it."]}}